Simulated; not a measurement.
{"formula": "InNpI6", "space_group": "C2", "property": "effective masses", "method": {"name": "r²SCAN+rVV10 without spin–orbit coupling or phonons, as the bare bands' conductivity masses, averaged over each edge's carriers at 300 K", "program": "The DFT code and BoltzTraP2 26.3.1"}, "notes": ["The layers lie in the ab plane.", "A carrier's mass is the harmonic mean over directions.", "The distance to the next band is the least at one k-point, among the states within 0.1 eV of the edge.", "The masses are averaged over magnetic domains.", "The moments are held in their order, which a real crystal may have lost at 300 K. Another order, even of nearly the same energy, can halve or double a heavy mass.", "In reality an actinide's 5f bands are much changed by spin–orbit coupling and by correlation, which are left out, so the figures for any edge that is made of them are only a rough guide.", "The remaining notes are on the crystal's structure and ground state.", "A partly filled 5f shell has several states in r²SCAN, and a calculation can end in one that is up to 0.1 eV per atom above the lowest, with another gap and another ranking of the magnetic orders.", "The ground state's moments on neptunium are the spins alone, without the orbital moments that spin–orbit coupling brings. The real moments on neptunium, and their order, may be quite different, or they may vanish.", "r²SCAN puts the filled 5f levels of neptunium too high and the empty ones too low, so the real gap may be much wider than r²SCAN's, as it was by 1.5 to 2 eV in our tests of three dioxides.", "With spin–orbit coupling a gap in r²SCAN+rVV10 is usually too narrow, so it needn't be nearer the real one than the gap without.", "r²SCAN+rVV10 can choose the wrong magnetic order, or give one to a crystal that really has none."], "caution": "Some of these results are doubtful; see the notes after them.", "structure": {"cell": {"a": 7.48, "b": 13.081, "c": 7.348, "beta": 109.66}, "sites": [["In", "2a", 0, 0, 0], ["Np", "2a", 0, 0.3325, 0], ["I", "4c", 0.2402, 0.1576, 0.254], ["I", "4c", 0.2378, 1.0025, 0.7546], ["I", "4c", 0.2392, 0.842, 0.253]], "relaxed_in": "r²SCAN+rVV10", "starting_structure": "a calculated one from the Open Quantum Materials Database"}, "values": {"electron_mass_mₑ": 1.7, "electron_masses_by_direction_mₑ": {"at 16° from the normal to the bc plane": 1.1, "along b": 2.1, "at 16° from c": 2.7}, "electron_mass_within_layers_mₑ": 1.6, "electron_density_of_states_mass_mₑ": 2.5, "effective_density_of_conduction_states_at_300_K_per_cm3": 1e+20, "distance_to_the_next_conduction_band_of_its_spin_eV": 0.02, "hole_mass_mₑ": 17, "hole_masses_by_direction_mₑ": {"at 9° from the normal to the ab plane": 12, "along b": 16, "at 9° from a": 32}, "hole_mass_within_layers_mₑ": 21, "hole_density_of_states_mass_mₑ": 7.1, "effective_density_of_valence_states_at_300_K_per_cm3": 4.8e+20, "distance_to_the_next_valence_band_of_its_spin_eV": 0.1}, "ground_state": {"method": "r²SCAN+rVV10", "program": "dft", "energy_above_hull_meV_per_atom": 25, "magnetic_order": "antiferromagnetic"}, "notes_on_the_results": {"notes": ["The gap of these bands, 0.99 eV, is well under HSE06's, 1.99, so their edges may be other states than the real ones, or have other shapes.", "The magnetic cell is twice as large as the crystal's primitive cell. That folds the bands, so the next band can be the same one, brought from another wavevector.", "The remaining notes are on the crystal's structure and ground state.", "In its magnetic order, a distortion strains the crystal by up to 0.7% and shifts atoms by up to 0.03 Å, which is averaged out in the structure that is given."], "on_the_method": {"known_error": "We have no test on magnets or on bands as narrow as its holes', whose masses depend strongly on the functional, and whose real carriers often hop as small polarons."}}, "run_times": {"this_property": ["r²SCAN+rVV10 single point with band energies, 7 runs (16 atoms, 96 k-points, spin-polarised): from 8.5 min to 24 min (both of those: bands at 320 k-points) on 16 vCPUs, summing to 1.8 h.", "BoltzTraP2, band interpolation and Boltzmann transport (16 atoms, 12 bands, 564 irreducible k-points): 55 s on 4 vCPUs (AMD EPYC).", "Together these used 30 vCPU-hours."]}}